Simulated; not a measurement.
{"material": "amorphous SiO₂/largely crystalline HfO₂ with an oxide layer of 50% Rb and 50% Zr", "family": "dipole layers between amorphous silica and largely crystalline hafnia", "design": {"dopant": "Rb", "codopant": "Zr", "share": 50}, "added_cations_1e14_per_cm2": {"Rb": 3.63, "Zr": 3.63}, "method": "Learned potentials made this structure. NEP89 quenched the two films, and PET-MAD relaxed them, and then, with every mass set to 25 u, melted the middle of the stack at 5000 K, held it at 3200 K for 4.5 ps, cooled it to 1400 K in 9 ps and then to 100 K, and relaxed it. r²SCAN at 500 eV (PAW, Γ point, dipole correction) then relaxed it for up to 12 steps, towards 0.12 eV/Å. Atoms tagged 0 stayed where the potentials put them, and those tagged 2 moved as one body. The undoped stacks' and crystalline oxides' values were calculated beforehand in the DFT code, with the same PAW files. A threshold shift is the vacuum step of a blank, which is the same stack with a layer of HfO₂, less this stack's.", "check_against_measurements": "This method missed its check: for six elements, differences between mean shifts were 0.32 V off, where 0.25 was allowed and predicting no change gives 0.44. That supports a large change's direction, and not its size. The other quantities are unchecked. No measured shift was compared for Rb. No measured shift was compared for Zr.", "limits": "There is no silicon channel, gate metal or fixed charge, and the layer was put at the interface by hand. The potentials have no explicit long-range electrostatics. PET-MAD's energies favour large dipoles more than r²SCAN's do, so it probably exaggerates differences between layers. The slab's free faces can set its gap. The melt's height is fixed by an assumed volume for each oxide, which the added thickness mostly repeats.", "note": "This is one small glass. Its step scatters from glass to glass by 0.6 to 1.2 V, depending on the layer, so only the mean of many is a prediction. A state's shares are as the DFT code divides it among the atoms, and another division would give other shares.", "zero_of_the_shifts": "The blank only adds HfO₂ to HfO₂, which should shift nothing, yet its vacuum step lies 0.26 ± 0.05 V from that of the stack with no layer, for an unknown cause. So the zero of these shifts is unsure by about that much, and those from the blank were mostly more negative than the measured ones.", "threshold_shift_of_all_cells_V": {"mean": -1.13, "standard_error": 0.084, "cells": 127, "mean_from_the_stack_with_no_layer": -0.869}, "r2SCAN": {"vacuum_step_hafnia_less_silica_eV": -2.044, "slab_gap_eV": 3.296, "highest_filled_state_shares": {"O": 0.93, "Si": 0.05, "Hf": 0.0, "Rb": 0.02, "Zr": 0.0}, "lowest_empty_state_shares": {"O": 0.39, "Si": 0.02, "Hf": 0.15, "Rb": 0.0, "Zr": 0.44}, "threshold_shift_V": 0.116, "largest_force_left_eV_per_angstrom": 0.106, "dopants": {"Rb": {"effective_coordination_number": 6.14, "oxygen_bond_angstrom": 3.0, "share_of_its_oxygens_on_Si": 0.81, "share_of_its_oxygens_on_Hf": 0.26}, "Zr": {"effective_coordination_number": 4.26, "oxygen_bond_angstrom": 2.0, "share_of_its_oxygens_on_Si": 0.53, "share_of_its_oxygens_on_Hf": 0.41}}, "Si_O_Si_bridges": 41, "oxygens_on_one_Si": 14, "O_O_bonds": 0}, "structure_from_the_learned_potentials": {"cell_angstrom": [10.5, 10.5, 29.0], "elements": "O O O O Si O O Si Si Si O O Si O O O O Si Si O O O O O Si Si O Si O O O O O Si Si Si O Si Si Si Si O O O O O O Si O O O O O O O O O O Si Si Si O O Si O O Si O O O Si O O O O O Hf O O Hf O O O O Hf O O O O O O O Hf O Hf O Hf O O Hf O O Hf Hf Hf Hf O Hf Hf O O Hf O O Hf O O O O O O Hf Hf O Hf O O O O O Hf Hf Hf O O Hf O Hf O O Hf O O O O Rb O O Rb O Zr Zr Zr O Rb O O O Zr O Rb O", "tags": "101101000001100010010001011001010111111110001101100101011110111010010001211112222122122111112211122211121112211212122121211121121212222212211222111111111111111111", "positions_angstrom": [[6.017, 6.98, 14.147], [8.428, 9.501, 7.196], [1.308, 2.437, 9.322], [0.207, 6.605, 13.474], [6.46, 1.243, 5.719], [8.955, 8.737, 13.8], [7.334, 5.438, 5.436], [0.918, 10.482, 6.233], [5.293, 10.36, 7.964], [8.407, 6.592, 5.894], [3.147, 2.494, 5.802], [10.247, 5.332, 10.096], [10.056, 5.582, 14.619], [2.041, 4.934, 5.772], [6.105, 4.55, 7.686], [6.341, 0.931, 7.312], [5.439, 10.315, 9.59], [0.314, 2.493, 8.046], [7.405, 8.448, 7.891], [2.557, 8.938, 9.605], [0.814, 1.424, 6.956], [8.409, 8.034, 5.064], [5.873, 8.886, 7.502], [5.345, 4.723, 10.207], [0.693, 5.272, 6.64], [6.864, 9.917, 10.303], [6.775, 9.707, 11.889], [3.574, 0.929, 5.847], [9.287, 2.164, 8.439], [5.157, 2.577, 9.265], [3.861, 0.274, 7.323], [4.181, 7.697, 11.461], [2.281, 0.068, 5.335], [1.022, 9.224, 9.04], [9.834, 9.088, 15.135], [1.307, 7.81, 13.524], [9.909, 2.025, 10.989], [0.697, 6.36, 9.429], [8.68, 2.012, 9.939], [8.356, 3.297, 13.924], [2.707, 7.859, 10.8], [7.872, 6.982, 7.386], [10.147, 10.115, 5.285], [5.003, 0.852, 5.049], [8.62, 6.032, 15.17], [0.152, 7.93, 9.493], [0.218, 3.897, 7.305], [5.975, 3.171, 10.542], [9.749, 4.173, 13.792], [9.927, 5.966, 5.869], [1.153, 6.205, 7.868], [1.921, 1.411, 11.742], [7.592, 0.254, 5.059], [0.732, 5.442, 15.714], [3.555, 4.084, 7.813], [7.575, 3.149, 10.362], [7.117, 4.178, 13.248], [8.401, 1.832, 13.264], [0.902, 1.409, 10.574], [6.264, 4.364, 6.054], [5.588, 3.559, 13.31], [0.486, 0.014, 9.816], [2.695, 7.094, 14.178], [4.898, 4.13, 8.726], [7.9, 0.611, 10.033], [6.743, 2.852, 5.604], [3.355, 4.049, 6.187], [2.166, 6.423, 10.28], [0.94, 9.397, 7.437], [4.732, 4.597, 5.499], [8.635, 9.6, 5.586], [7.446, 8.584, 9.523], [4.452, 9.542, 22.136], [5.808, 0.826, 20.006], [8.048, 3.128, 15.499], [10.098, 8.163, 16.441], [6.308, 2.852, 16.453], [7.221, 0.795, 23.895], [1.923, 9.54, 21.929], [0.681, 2.542, 23.518], [7.221, 7.798, 23.907], [0.599, 4.248, 19.57], [7.221, 4.291, 23.901], [4.778, 4.296, 23.944], [7.037, 10.287, 16.721], [4.777, 7.79, 23.946], [4.456, 2.544, 22.13], [8.378, 7.773, 20.264], [5.497, 2.965, 18.633], [7.859, 4.264, 20.182], [7.24, 8.32, 16.446], [3.01, 7.777, 20.275], [5.926, 2.543, 23.524], [9.699, 9.541, 22.138], [4.075, 4.339, 18.316], [2.611, 6.146, 18.244], [7.23, 2.343, 19.715], [4.779, 0.794, 23.946], [7.172, 6.051, 21.946], [5.924, 9.542, 23.527], [7.99, 6.35, 18.058], [4.477, 4.727, 13.074], [1.724, 9.629, 19.813], [0.676, 6.043, 23.52], [1.663, 2.502, 19.846], [4.373, 0.841, 18.572], [5.258, 1.089, 16.785], [3.338, 7.792, 22.415], [5.92, 6.043, 23.527], [3.091, 4.353, 20.223], [8.342, 0.803, 20.376], [8.585, 7.794, 22.429], [4.354, 7.233, 16.684], [7.171, 9.544, 21.942], [7.025, 6.141, 19.83], [4.455, 6.044, 22.127], [10.033, 4.296, 23.948], [8.35, 9.642, 18.341], [1.974, 7.796, 23.893], [0.686, 0.79, 19.395], [9.701, 6.046, 22.134], [1.537, 5.974, 19.897], [7.021, 9.621, 19.888], [5.185, 5.855, 19.051], [3.341, 4.294, 22.412], [6.471, 10.463, 14.792], [5.865, 7.934, 20.054], [1.928, 2.545, 21.929], [5.652, 9.56, 18.212], [1.974, 4.289, 23.886], [4.373, 7.849, 18.634], [3.343, 0.793, 22.412], [8.589, 4.294, 22.427], [10.034, 0.794, 23.947], [9.704, 2.546, 22.134], [0.679, 9.54, 23.519], [0.518, 7.795, 19.318], [8.591, 0.794, 22.424], [1.974, 0.79, 23.883], [7.606, 1.733, 17.755], [9.244, 7.902, 18.217], [1.925, 6.049, 21.934], [10.032, 7.791, 23.951], [7.176, 2.548, 21.94], [3.064, 0.78, 20.342], [8.271, 6.545, 11.48], [2.936, 2.45, 18.31], [5.366, 2.726, 14.632], [10.35, 2.224, 16.754], [9.067, 10.469, 15.573], [4.461, 6.674, 13.151], [7.845, 10.412, 13.494], [2.626, 6.143, 16.202], [5.957, 4.779, 16.722], [3.901, 0.353, 13.105], [1.753, 8.33, 12.074], [0.887, 9.051, 14.478], [3.372, 4.436, 16.402], [6.852, 6.488, 15.972], [3.091, 9.606, 18.356], [1.486, 4.155, 11.922], [5.485, 2.604, 11.969]]}, "structure_after_r2SCAN": {"cell_angstrom": [10.5, 10.5, 29.0], "elements": "O O O O Si O O Si Si Si O O Si O O O O Si Si O O O O O Si Si O Si O O O O O Si Si Si O Si Si Si Si O O O O O O Si O O O O O O O O O O Si Si Si O O Si O O Si O O O Si O O O O O Hf O O Hf O O O O Hf O O O O O O O Hf O Hf O Hf O O Hf O O Hf Hf Hf Hf O Hf Hf O O Hf O O Hf O O O O O O Hf Hf O Hf O O O O O Hf Hf Hf O O Hf O Hf O O Hf O O O O Rb O O Rb O Zr Zr Zr O Rb O O O Zr O Rb O", "tags": "101101000001100010010001011001010111111110001101100101011110111010010001211112222122122111112211122211121112211212122121211121121212222212211222111111111111111111", "positions_angstrom": [[5.796, 7.07, 14.279], [8.428, 9.501, 7.196], [1.286, 2.417, 9.338], [0.005, 6.51, 13.491], [6.46, 1.243, 5.719], [8.723, 8.635, 13.96], [7.334, 5.438, 5.436], [0.918, 10.482, 6.233], [5.293, 10.36, 7.964], [8.407, 6.592, 5.894], [3.147, 2.494, 5.802], [10.199, 5.301, 10.047], [9.867, 5.513, 14.661], [2.041, 4.934, 5.772], [6.105, 4.55, 7.686], [6.341, 0.931, 7.312], [5.42, 10.305, 9.592], [0.314, 2.493, 8.046], [7.405, 8.448, 7.891], [2.463, 8.95, 9.683], [0.814, 1.424, 6.956], [8.409, 8.034, 5.064], [5.873, 8.886, 7.502], [5.341, 4.734, 10.206], [0.693, 5.272, 6.64], [6.848, 9.918, 10.31], [6.74, 9.717, 11.901], [3.574, 0.929, 5.847], [9.287, 2.164, 8.439], [5.151, 2.579, 9.263], [3.861, 0.274, 7.323], [4.025, 7.769, 11.585], [2.281, 0.068, 5.335], [0.957, 9.221, 9.042], [9.646, 9.03, 15.255], [1.104, 7.719, 13.571], [9.868, 2.026, 11.0], [0.656, 6.347, 9.415], [8.655, 2.012, 9.934], [8.152, 3.21, 14.007], [2.565, 7.864, 10.873], [7.872, 6.982, 7.386], [10.147, 10.115, 5.285], [5.003, 0.852, 5.049], [8.457, 6.004, 15.234], [0.093, 7.912, 9.464], [0.218, 3.897, 7.305], [5.95, 3.174, 10.548], [9.557, 4.07, 13.917], [9.927, 5.966, 5.869], [1.153, 6.205, 7.868], [1.848, 1.373, 11.759], [7.592, 0.254, 5.059], [0.527, 5.389, 15.765], [3.555, 4.084, 7.813], [7.553, 3.152, 10.386], [6.961, 4.148, 13.32], [8.236, 1.768, 13.307], [0.846, 1.387, 10.575], [6.264, 4.364, 6.054], [5.425, 3.557, 13.306], [0.396, 0.006, 9.81], [2.485, 6.998, 14.226], [4.898, 4.13, 8.726], [7.862, 0.62, 10.012], [6.743, 2.852, 5.604], [3.355, 4.049, 6.187], [2.094, 6.423, 10.314], [0.94, 9.397, 7.437], [4.732, 4.597, 5.499], [8.635, 9.6, 5.586], [7.439, 8.586, 9.528], [3.927, 9.539, 22.234], [5.345, 0.832, 20.039], [7.753, 3.003, 15.557], [9.902, 8.166, 16.606], [5.958, 2.872, 16.46], [6.696, 0.793, 23.994], [1.398, 9.537, 22.028], [0.156, 2.539, 23.616], [6.695, 7.795, 24.005], [0.183, 4.244, 19.62], [6.695, 4.288, 24.0], [4.252, 4.293, 24.042], [6.693, 10.298, 16.845], [4.252, 7.787, 24.045], [3.931, 2.541, 22.229], [7.902, 7.79, 20.35], [5.107, 3.012, 18.666], [7.417, 4.259, 20.302], [7.146, 8.322, 16.634], [2.536, 7.762, 20.373], [5.401, 2.54, 23.622], [9.174, 9.539, 22.237], [3.598, 4.29, 18.522], [2.203, 6.127, 18.331], [6.783, 2.35, 19.777], [4.254, 0.792, 24.045], [6.647, 6.048, 22.045], [5.399, 9.539, 23.626], [7.634, 6.319, 18.169], [4.356, 4.758, 13.055], [1.275, 9.611, 19.901], [0.15, 6.04, 23.618], [1.189, 2.469, 19.946], [3.936, 0.815, 18.599], [4.876, 1.101, 16.856], [2.812, 7.79, 22.514], [5.395, 6.04, 23.626], [2.623, 4.337, 20.362], [7.849, 0.812, 20.485], [8.06, 7.791, 22.527], [3.983, 7.291, 16.785], [6.645, 9.541, 22.041], [6.61, 6.136, 19.906], [3.93, 6.042, 22.226], [9.508, 4.293, 24.047], [7.966, 9.712, 18.5], [1.449, 7.793, 23.992], [0.233, 0.77, 19.475], [9.176, 6.043, 22.233], [1.065, 6.006, 19.965], [6.572, 9.616, 19.98], [4.8, 5.815, 19.082], [2.816, 4.291, 22.51], [6.276, 10.428, 14.893], [5.402, 7.915, 20.144], [1.402, 2.542, 22.028], [5.272, 9.536, 18.258], [1.449, 4.287, 23.985], [3.942, 7.827, 18.728], [2.817, 0.79, 22.511], [8.063, 4.292, 22.525], [9.509, 0.791, 24.045], [9.178, 2.543, 22.233], [0.154, 9.537, 23.618], [0.064, 7.801, 19.427], [8.066, 0.791, 22.522], [1.449, 0.788, 23.982], [7.212, 1.728, 17.827], [8.787, 7.953, 18.249], [1.399, 6.046, 22.032], [9.506, 7.788, 24.049], [6.651, 2.546, 22.039], [2.595, 0.77, 20.44], [8.116, 6.353, 11.281], [2.496, 2.418, 18.424], [5.106, 2.712, 14.607], [10.089, 2.21, 16.794], [8.926, 10.453, 15.626], [4.29, 6.698, 13.234], [7.696, 10.348, 13.615], [2.385, 6.11, 16.28], [5.825, 4.817, 16.622], [3.881, 0.292, 12.958], [1.547, 8.264, 12.126], [0.678, 8.928, 14.558], [3.183, 4.415, 16.55], [6.714, 6.48, 16.013], [2.678, 9.594, 18.465], [1.336, 4.121, 11.962], [5.396, 2.617, 11.956]]}, "run_times": ["melt and quench of 2 cells with the learned potential PET-MAD, 64 runs (162 atoms): 2,123 to 4,220 s each on 4 vCPUs (AMD EPYC, Intel Xeon).", "r²SCAN relaxation, 127 runs (162 atoms): 100 to 1,238 s each on 16 vCPUs (AMD EPYC, Intel Xeon).", "HSE06 single point, 4 runs (162 atoms): 411 to 592 s each on 16 vCPUs (AMD EPYC)."]}